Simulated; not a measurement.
{"formula": "Ca2In", "space_group": "P6_3/mmc", "property": "plasma frequency and Fermi velocity", "method": {"name": "r²SCAN", "program": "The DFT code and BoltzTraP2 26.3.1", "known_error": "In our tests on 28 metals, its plasma frequencies missed the measured ones by 13% in the median and were mostly too high, most of all in the magnets Fe and FeSn, at 1.7 and 2.6 times the measured."}, "notes": ["BoltzTraP2 interpolated the bands from 231 irreducible k-points. The sums over the Fermi surface are at 300 K, without spin–orbit coupling. The plasma frequency is Drude's, unscreened. All electrons are taken to have one mean free path λ, which isn't calculated. Correlations that make electrons heavier are left out."], "values": {"plasma_frequency_eV": 2.94, "rms_fermi_velocity_1e5_m_per_s": 2.98, "resistivity_times_mean_free_path_1e-16_ohm_m2": 18.3, "lowest_plasma_frequency_eV": 2.38, "highest_plasma_frequency_eV": 3.83, "resistivity_times_mean_free_path_along_best_axis_1e-16_ohm_m2": 11.1, "resistivity_times_mean_free_path_along_worst_axis_1e-16_ohm_m2": 27.4}, "structure": {"cell": {"a": 5.547, "c": 7.137}, "sites": [["Ca", "2a", 0, 0, 0], ["Ca", "2c", "1/3", "2/3", 0.25], ["In", "2d", "1/3", "2/3", 0.75]], "relaxed_in": "r²SCAN", "starting_structure": "a calculated one from the Alexandria database"}, "ground_state": {"method": "r²SCAN", "program": "dft", "energy_above_hull_meV_per_atom": 26, "magnetic_order": "none"}, "notes_on_the_results": {"notes": ["The plasma frequency is 2.38 eV in the ab plane and 3.83 along c, with a root mean square of 2.94. On their own k-mesh, these sums have 1.18 states per eV and atom at the Fermi level.", "The resistivity times λ is 27.4 × 10⁻¹⁶ Ω m² in the ab plane and 11.1 along c, with a harmonic mean of 18.3.", "The remaining notes are on the crystal's structure and ground state.", "The crystal lies 26 meV per atom above another structure of this formula, a measured one (COD 7222694) in space group Pnma."]}, "run_times": {"this_property": ["r²SCAN single point with band energies, 2 runs (6 atoms, 294 k-points): 10 s (bands at 95 k-points) and 12 s (bands at 48 k-points) on 4 vCPUs (Intel Xeon).", "r²SCAN single point with band energies, 3 runs (6 atoms, 294 k-points): from 6 s to 8 s (both of those: bands at 320 k-points) on 16 vCPUs (AMD EPYC), summing to 21 s.", "BoltzTraP2, band interpolation and Boltzmann transport, 3 runs (6 atoms, 5 bands): from 3 s (48 irreducible k-points) to 4 s (95 irreducible k-points) on 4 vCPUs (AMD EPYC), summing to 10 s.", "Together these used 7.7 vCPU-minutes."]}}